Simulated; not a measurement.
{"formula": "CuCoTe4", "space_group": "C2/m", "property": "band gap", "method": {"name": "HSE06, without phonons or spin–orbit coupling, but for the values that name the coupling", "program": "dft", "known_error": "In our tests HSE06 closed several narrow gaps, of up to 0.3 eV, and an optical one of 0.75 eV. A zero can also be false where the real crystal has a lower symmetry."}, "notes": ["The calculation keeps the crystal's symmetry, so it could miss a gap that needs orbitals or charges to order, or atoms to pair."], "values": {"band_gap_eV": 0.0, "band_gap_with_spin_orbit_eV": 0.0}, "structure": {"cell": {"a": 12.485, "b": 3.881, "c": 6.945, "beta": 122.49}, "sites": [["Cu", "2a", 0, 0, 0], ["Co", "2d", 0, 0.5, 0.5], ["Te", "4i", 0.1142, 0, 0.4357], ["Te", "4i", 0.3615, 0, 0.0692]], "relaxed_in": "r²SCAN", "starting_structure": "a calculated one from the Alexandria database"}, "ground_state": {"method": "r²SCAN", "program": "dft", "energy_above_hull_meV_per_atom": 41, "band_gap_eV": 0.0, "band_gap_with_spin_orbit_eV": 0.0, "magnetic_order": "none"}, "notes_on_the_results": {"notes": ["When HSE06 is made self-consistent with spin–orbit coupling, there is still no gap."]}, "run_times": {"this_property": ["HSE06 single point with band energies (6 atoms, 135 k-points, bands at 6 k-points): 28 s on 16 vCPUs (AMD EPYC).", "HSE06 single point (6 atoms, 135 k-points): 18 s on 16 vCPUs (AMD EPYC).", "r²SCAN+SOC single point with band energies (6 atoms, 200 k-points, with a search for the band edges over many further k-points): 33 s on 16 vCPUs (AMD EPYC).", "HSE06+SOC single point with band energies (6 atoms, 135 k-points, bands at 4 k-points): 3.3 min on 16 vCPUs (AMD EPYC).", "Together these used 74 vCPU-minutes."]}}